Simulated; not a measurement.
{"formula": "Mg5ZnGa2", "space_group": "P6_3/mmc", "property": "electric field gradients and quadrupole couplings", "method": {"name": "r²SCAN", "program": "dft", "known_error": "In our tests on 74 crystals, 83 quadrupole couplings of various elements lay typically 10% from the measured ones, and within 25% four times in five, though small ones can be far off."}, "notes": ["The gradients are for atoms at rest. Vzz is the tensor's principal value of largest size. A coupling is the size of eQVzz/h, for the isotope's tabulated quadrupole moment Q (Stone, IAEA, INDC(NDS)-0833, 2021). A site's number counts its element's sites in the structure's order."], "caution": "Some of these results are doubtful; see the notes after them.", "values": {"sites": {"Mg1": {"Vzz_1e21_V_per_m2": 1.58, "asymmetry": 0.0, "isotope": "25Mg", "quadrupole_coupling_size_MHz": 7.59, "highest_NQR_line_MHz": 2.28}, "Mg2": {"Vzz_1e21_V_per_m2": 0.28, "asymmetry": 0.0, "isotope": "25Mg", "quadrupole_coupling_size_MHz": 1.34, "highest_NQR_line_MHz": 0.403}, "Mg3": {"Vzz_1e21_V_per_m2": 0.05, "asymmetry": 0.0, "isotope": "25Mg", "quadrupole_coupling_size_MHz": 0.255, "highest_NQR_line_MHz": 0.077}, "Zn": {"Vzz_1e21_V_per_m2": -3.14, "asymmetry": 0.0, "isotope": "67Zn", "quadrupole_coupling_size_MHz": 9.27, "highest_NQR_line_MHz": 2.78}, "Ga": {"Vzz_1e21_V_per_m2": 0.82, "asymmetry": 0.0, "Vzz_axis": "along c (along its bonds to Mg and Zn)", "isotope": "69Ga", "quadrupole_coupling_size_MHz": 3.38, "highest_NQR_line_MHz": 1.69}}}, "structure": {"cell": {"a": 4.627, "c": 17.487}, "sites": [["Mg", "2c", "1/3", "2/3", 0.25], ["Mg", "4e", 0, 0, 0.1568], ["Mg", "4f", "1/3", "2/3", 0.0524], ["Zn", "2d", "1/3", "2/3", 0.75], ["Ga", "4f", "1/3", "2/3", 0.6061]], "relaxed_in": "r²SCAN", "starting_structure": "a calculated one from the Alexandria database"}, "ground_state": {"method": "r²SCAN", "program": "dft", "energy_above_hull_meV_per_atom": 52, "magnetic_order": "none"}, "notes_on_the_results": {"notes": ["At Ga, a coarser mesh of k-points changes the gradient by 12%.", "By Löwdin's projections, Ga's p orbital along the axis of Vzz holds 1.24 electrons, and the two across it 1.33 each on average. These counts move charge from anions to cations, so they compare only between sites with like neighbours, and to about 0.03 electron. In our tests an imbalance of under 0.2 electron followed the gradient poorly.", "At Mg1, Mg2, Mg3 and Zn, a coarser mesh of k-points may change the gradient by up to a quarter, or by 0.04 × 10²¹ V/m² where it is small."]}, "run_times": {"this_property": ["r²SCAN single point with electric field gradients (16 atoms, 784 k-points): 14 s on 16 vCPUs (Intel Xeon).", "r²SCAN single point with electric field gradients (16 atoms, 363 k-points): 17 s on 4 vCPUs (Intel Xeon).", "r²SCAN single point (16 atoms, 363 k-points): 23 s on 4 vCPUs (AMD EPYC).", "Together these used 6.4 vCPU-minutes."]}}